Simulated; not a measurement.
{"formula": "SmRh2Ge2", "space_group": "I4/mmm", "property": "plasma frequency and Fermi velocity", "method": {"name": "r²SCAN", "program": "Our DFT code and BoltzTraP2 26.3.1", "known_error": "In our tests on 28 metals, its plasma frequencies missed the measured ones by 13% in the median and were mostly too high, most of all in the magnets Fe and FeSn, at 1.7 and 2.6 times the measured."}, "notes": ["BoltzTraP2 interpolated the bands from 210 irreducible k-points. The sums over the Fermi surface are at 300 K, without spin–orbit coupling. The plasma frequency is Drude's, unscreened. All electrons are taken to have one mean free path λ, which isn't calculated. Correlations that make electrons heavier are left out.", "The remaining notes are on the crystal's structure and ground state.", "Sm is calculated as trivalent, with its 4f electrons held in the core, so their moment and levels are left out. Its PAW file is pslibrary's, regenerated with an added f projector that was set by agreement with VASP."], "caution": "The crystal's structure or ground state is in some doubt; see the notes after the results.", "values": {"plasma_frequency_eV": 4.04, "rms_fermi_velocity_1e5_m_per_s": 4.46, "resistivity_times_mean_free_path_1e-16_ohm_m2": 16.1, "lowest_plasma_frequency_eV": 3.39, "highest_plasma_frequency_eV": 5.1, "resistivity_times_mean_free_path_along_best_axis_1e-16_ohm_m2": 11.1, "resistivity_times_mean_free_path_along_worst_axis_1e-16_ohm_m2": 20.6}, "structure": {"cell": {"a": 4.133, "c": 10.391}, "sites": [["Sm", "2a", 0, 0, 0], ["Rh", "4d", 0, 0.5, 0.25], ["Ge", "4e", 0, 0, 0.3764]], "relaxed_in": "r²SCAN", "starting_structure": "a calculated one from the Materials Project"}, "ground_state": {"method": "r²SCAN", "program": "our DFT code", "energy_above_hull_meV_per_atom": 0, "magnetic_order_without_4f_moments": "none"}, "notes_on_the_results": {"notes": ["The plasma frequency is 3.39 eV in the ab plane and 5.10 along c, with a root mean square of 4.04. On their own k-mesh, these sums have 0.56 states per eV and atom at the Fermi level.", "The resistivity times λ is 20.6 × 10⁻¹⁶ Ω m² in the ab plane and 11.1 along c, with a harmonic mean of 16.1.", "The remaining notes are on the crystal's structure and ground state.", "Learned potentials relaxed some other structures of this formula and put them higher, and DFT didn't calculate them, so one may still be lower."]}, "run_times": {"this_property": ["Our DFT code, r²SCAN single point with band energies, 3 runs (5 atoms, 512 k-points): from 11 s (bands at 89 k-points) to 37 s (bands at 320 k-points) on 4 vCPUs, summing to 60 s.", "BoltzTraP2, band interpolation and Boltzmann transport, 2 runs (5 atoms, 6 bands): 8 s (89 irreducible k-points) and 9 s (210 irreducible k-points) on 4 vCPUs (Intel Xeon).", "Together these used 5.1 vCPU-minutes."]}}